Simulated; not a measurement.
{"formula": "SrSiO3", "space_group": "C2/c", "property": "core-level shift in X-ray photoemission", "of": {"line": "Sr 3d", "reference": "strontium, in space group 225"}, "method": {"name": "r²SCAN without spin–orbit coupling, with a core electron taken out of one atom in a supercell of 90 atoms, and the valence electrons relaxed (ΔSCF). Our own script subtracts the reference crystal's result", "program": "VASP 6.6.1, with our DFT code and pydefect 0.10.1 for a charged supercell's images", "known_error": "In our tests on 16 lines of oxides with a gap, 11 shifts were 0.4 to 1.5 eV above the measured ones, by 1.1 on average, and the others, which were Ti's and those of the narrow-gap Bi₂O₂Se, were up to 0.8 below them."}, "notes": ["The hole leaves the supercell charged. The screening part includes a correction of +0.71 eV for its periodic images, with the electrons' permittivity of 2.6 to 2.7 that our DFT code gives in r²SCAN.", "Counted from the valence band's top, as the known error's measurements of such crystals are too, a shift tells as much of that top as of the atom's charge. Counted from the Fermi level, as most spectra are, the line would lie higher by up to that top's real distance from the conduction band. The top is r²SCAN's, whose error differs between kinds of state, so a small shift between two crystals with unlike tops may be the functional's.", "The sites of Sr are numbered as the structure lists them, and a value without a site is the mean over its atoms.", "A positive shift is a higher binding energy than the reference's. The initial-state part is from the level's depth in the ground state, and the screening part is positive where the hole is screened less well than in the reference. Satellites, vibrations and surfaces are left out.", "The level's depth is from the crystal's own cell, and the screening part from two runs of the supercell with the same settings, with the hole and without. There the hole's atom is a species of its own, and the others may have softer PAW files.", "The reference was calculated at its measured structure.", "The remaining notes are on the crystal's structure and ground state.", "The gap in r²SCAN is typically 20 to 30% too narrow, by our tests."], "values": {"binding_energy_from_the_valence_band_top_eV": 131.09, "binding_energy_shift_eV": -3.11, "initial_state_part_eV": -5.38, "screening_part_eV": 2.27, "binding_energy_from_the_valence_band_top_by_site_eV": {"Sr1": 131.13, "Sr2": 131.06}, "binding_energy_shift_by_site_eV": {"Sr1": -3.06, "Sr2": -3.14}, "initial_state_part_by_site_eV": {"Sr1": -5.34, "Sr2": -5.41}, "screening_part_by_site_eV": {"Sr1": 2.27, "Sr2": 2.27}, "counted_from": "the valence band's top", "reference_counted_from": "the Fermi level"}, "structure": {"cell": {"a": 12.347, "b": 7.153, "c": 10.89, "beta": 111.61}, "sites": [["Sr", "4c", 0.25, 0.25, 0], ["Sr", "8f", 0.0868, 0.2404, 0.4991], ["Si", "4e", 0, 0.8315, 0.25], ["Si", "8f", 0.1239, 0.4579, 0.2462], ["O", "4e", 0, 0.3686, 0.25], ["O", "8f", 0.0472, 0.0655, 0.8893], ["O", "8f", 0.1067, 0.3105, 0.7482], ["O", "8f", 0.127, 0.4079, 0.1049], ["O", "8f", 0.2224, 0.4058, 0.3846]], "relaxed_in": "r²SCAN", "starting_structure": "a measured one from the Crystallography Open Database"}, "ground_state": {"method": "r²SCAN", "program": "our DFT code", "energy_above_hull_meV_per_atom": 0, "magnetic_order": "none"}, "run_times": {"this_property": ["Our DFT code, r²SCAN DFPT permittivity and Born charges with their ground state (30 atoms, 24 k-points): 36 s on one H100 GPU.", "pydefect, image-charge correction: 2 s on 4 vCPUs (AMD EPYC).", "Its runs, timed or not, include those on its reference."]}}